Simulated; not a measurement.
{"property": "how strain changes a hop's barrier", "host": "β-Si3N4", "formula": "Si3N4", "defect": "an interstitial O", "symbol": "O_i", "method": "Plane-wave PAW DFT, in a supercell of 168 sites with one k-point away from Γ, Gaussian smearing of 0.01 eV and no symmetry, at 0 K and without vibrations, dispersion or spin–orbit coupling. The starts are the lowest form and the highest saddle of the lowest path for long-range travel that a search with elastic bands had found in r²SCAN, without strain and with an older build. r²SCAN relaxed the atoms to 0.005 eV/Å without strain, and to 0.01 at each strain of the series. The saddle, to twice those forces, came from a minimum-mode search that tested its curvature and order once but not its ends, and was mostly followed by relaxations across that mode and our own Newton steps along it. HSE06 and PBEsol each moved the atoms again, without strain. Each method has its own lattice and elastic constants, and its cutoff's middle is 570 eV in r²SCAN, 510 eV in HSE06 and 510 eV in PBEsol. Each relaxed cell was searched for lower electronic states. A strained one starts from the unstrained structure and magnetic order, so another form may come lower under strain. Dipoles come from the stress less the perfect supercell's, averaged over the defect's own symmetry.", "known_error": "This kind missed its check against measurements. The main methods missed five measured migration volumes, all small, by 93% of their mean size on average. Only one was in a host with a gap, germanium, where r²SCAN has the right sign but over twice the size. No saddle's anisotropy was checked. A migration volume can depend on the supercell's size, mostly in oxides and Ge. In r²SCAN a larger supercell changed 13 of 77 migration volumes by over 10% and 0.5 Å³, with a median of 19% among those. Ten of them were among the 32 in oxides, and two among the five in Ge.", "definitions": "Strain and stress are positive in tension. The conventional cell's a lies along x and its b in the plane of x and y, and tensors are listed as xx, yy, zz, yz, xz and xy. The elastic dipole is minus the formation energy's slope in the strain, with the atoms' chemical potentials fixed. The relaxation volume is that energy's slope in the pressure, where 1 Å³ is 6.24 meV/GPa. It's the crystal's change of volume at a fixed number of sites. An atom's listed neighbours are only its nearest, and may leave out bonds that are over about a tenth longer. The barrier is the saddle's energy over the lowest form's, which needn't lie beside it, and leaves out the defect's formation. The migration dipole is the saddle's less the mean over the lowest form's orientations, and a positive migration volume means that pressure raises the barrier. Under biaxial strain the crystal is a film on the named plane with a free face, and under uniaxial stress a bar along the named direction with free sides, both by linear elasticity. Slopes are for the printed orientation under each equivalent plane or direction. The series takes at each sign the one that lowers the energy most, as if the defect could turn, and does so for the form and the saddle separately, so it gives the easiest copy of this hop, which needn't be enough for long-range travel. The barrier's slopes hold only while a strain splits the lowest form's orientations by less than kT.", "notes": ["This charge needn't be the stable one at a given Fermi level.", "Without strain, one such path runs only along one line, or any equivalent one, and the search found none as low that spreads further."], "host_crystal": {"space_group": "P6_3/m", "a_b_c_Å": {"r²SCAN": [7.605, 7.605, 2.906], "HSE06": [7.598, 7.598, 2.903], "PBEsol": [7.624, 7.624, 2.91]}, "volume_per_atom_Å3": {"r²SCAN": 10.4, "HSE06": 10.36, "PBEsol": 10.46}, "bulk_modulus_GPa": {"r²SCAN": 254, "HSE06": 257, "PBEsol": 241}, "elastic_constants_in_r²SCAN_GPa": {"C11": 436, "C12": 197, "C13": 113, "C33": 569, "C44": 109, "C66": 120}, "band_gap_eV": {"r²SCAN": 4.99, "HSE06": 5.78, "PBEsol": 4.18}, "gap_under_pressure_meV_per_GPa": {"r²SCAN": 14.4, "HSE06": 13.8, "PBEsol": 13.3}}, "lowest_form": {"charge": 0, "net_spin_μB": 0, "structure_in_r²SCAN": {"point_group_within_0.1_Å": "m", "in_words": "One O lies between the sites, with 1 N at 1.51 Å and 1 Si at 1.79 Å.", "nearest_atoms_Å": ["O 0.00 0.00 0.00", "N -0.33 1.48 0.00", "Si -1.77 0.29 0.00"]}, "Bader_charges_and_volumes_in_r²SCAN": "O -0.89 e and 12.8 Å³; the perfect host's N -2.41 e and 15.9 Å³; the perfect host's Si +3.22 e and 3.1 Å³", "elastic_dipole_eV": {"r²SCAN": [2.2, 4.4, 5.8, 0.0, 0.0, 4.7], "HSE06": [2.1, 4.6, 5.8, 0.0, 0.0, 4.5], "PBEsol": [1.8, 4.3, 5.6, 0.0, 0.0, 4.1]}, "relaxation_volume_Å3": {"r²SCAN": 2.6, "HSE06": 2.6, "PBEsol": 2.5}}, "saddle": {"charge": 0, "net_spin_μB": 0, "structure_in_r²SCAN": {"point_group_within_0.1_Å": "-1", "in_words": "One O lies between the sites, with 2 N at 1.85 Å and 2 Si at 1.88 Å.", "nearest_atoms_Å": ["O 0.00 0.00 0.00", "N -0.65 -1.52 0.82", "N 0.65 1.52 -0.82", "Si 0.33 -1.70 -0.71", "Si -0.33 1.70 0.71"]}, "Bader_charges_and_volumes_in_r²SCAN": "O -0.99 e and 9.0 Å³", "elastic_dipole_eV": {"r²SCAN": [7.3, 4.1, 10.6, -2.6, -4.3, -3.1], "HSE06": [7.0, 4.5, 10.2, -2.3, -4.1, -3.1], "PBEsol": [6.6, 4.2, 10.0, -2.2, -4.0, -2.9]}, "relaxation_volume_Å3": {"r²SCAN": 4.5, "HSE06": 4.4, "PBEsol": 4.5}}, "hop": {"largest_moves_between_its_ends": "O by (-0.3, -1.5, 0.3) Å", "barrier_eV": {"r²SCAN": 1.11, "HSE06": 1.35, "PBEsol": 0.82}, "migration_dipole_eV": {"r²SCAN": [4.0, 0.8, 4.7, -2.6, -4.3, -3.1], "HSE06": [3.6, 1.1, 4.3, -2.3, -4.1, -3.1], "PBEsol": [3.6, 1.2, 4.4, -2.2, -4.0, -2.9]}, "migration_volume_Å3": {"r²SCAN": 2.0, "HSE06": 1.9, "PBEsol": 2.0}, "slopes_of_the_barrier": {"meV_per_%_of_biaxial_strain": {"(0 0 1)": {"r²SCAN": -29, "HSE06": -30, "PBEsol": -29}}, "meV_per_%_of_strain_under_uniaxial_stress": {"[1 0 0]": {"r²SCAN": -31, "HSE06": -26, "PBEsol": -25}, "[1 1 0]": {"r²SCAN": 41, "HSE06": 38, "PBEsol": 36}, "[0 1 0]": {"r²SCAN": -36, "HSE06": -38, "PBEsol": -37}}}, "classical_rates_with_an_assumed_prefactor_of_1e13_per_s": {"at_400_°C": {"log10_of_hops_per_s": {"r²SCAN": 4.7, "HSE06": 2.9, "PBEsol": 6.9}, "factor_at_1_GPa_of_pressure": {"r²SCAN": 0.81, "HSE06": 0.82, "PBEsol": 0.81}, "range_of_the_methods_in_decades": 4.0}, "at_1000_°C": {"log10_of_hops_per_s": {"r²SCAN": 8.6, "HSE06": 7.6, "PBEsol": 9.8}, "factor_at_1_GPa_of_pressure": {"r²SCAN": 0.89, "HSE06": 0.9, "PBEsol": 0.89}, "range_of_the_methods_in_decades": 2.1}}}, "agreement_of_the_methods": "Each of the defect's volumes and slopes has 3 methods. Of the 7 that aren't close to zero, they agree on every sign, and their range is a median 6% of the largest size.", "series_in_r²SCAN": {"hydrostatic_pressure": {"volume_change_%": [-1.5, 0.0, 1.5], "pressure_GPa": [3.93, 0.0, -3.69], "lowest_form": {"change_in_formation_energy_meV": [61, 0, -62], "mean_distance_from_O_to_its_1_nearest_N_Å": [1.512, 1.512, 1.512]}, "saddle": {"change_in_formation_energy_meV": [110, 0, -106], "mean_distance_from_O_to_its_2_nearest_N_Å": [1.846, 1.849, 1.853]}, "barrier_eV": [1.155, 1.106, 1.062]}, "biaxial_strain_on_(0 0 1)": {"strain_%": [-2.0, -1.0, 0.0, 1.0, 2.0], "stress_GPa": [-12.22, -6.0, 0.0, 5.76, 11.26], "volume_change_per_unit_strain": 1.6, "lowest_form": {"change_in_formation_energy_meV": [80, 41, 0, -46, -99], "mean_distance_from_O_to_its_1_nearest_N_Å": [1.512, 1.512, 1.512, 1.511, 1.509]}, "saddle": {"change_in_formation_energy_meV": [150, 73, 0, -71, -140], "mean_distance_from_O_to_its_2_nearest_N_Å": [1.844, 1.846, 1.849, 1.853, 1.857]}, "barrier_eV": [1.176, 1.138, 1.106, 1.081, 1.065]}, "uniaxial_stress_along_[1 0 0]_unless_another_is_named": {"strain_%": [-1.0, 0.0, 1.0], "stress_GPa": [-3.38, 0.0, 3.43], "volume_change_per_unit_strain": 0.46, "lowest_form": {"direction": ["[0 1 0]", null, "[1 1 0]"], "change_in_formation_energy_meV": [-36, 0, -80], "mean_distance_from_O_to_its_1_nearest_N_Å": [1.513, 1.512, 1.512]}, "saddle": {"direction": ["[1 1 0]", null, "[0 1 0]"], "change_in_formation_energy_meV": [-29, 0, -49], "mean_distance_from_O_to_its_2_nearest_N_Å": [1.852, 1.849, 1.856]}, "barrier_eV": [1.113, 1.106, 1.137]}}, "run_times": ["r²SCAN relaxation and search for lower states of the perfect supercell, in the DFT code (168 atoms): 95 s on 8 vCPUs (AMD EPYC).", "r²SCAN relaxation and search for lower states, in the DFT code (169 atoms): 91 s on 8 vCPUs (AMD EPYC).", "r²SCAN relaxations and searches for lower states under strain of the perfect supercell, in the DFT code, 4 runs (168 atoms): 158 to 314 s each on 8 vCPUs (AMD EPYC).", "r²SCAN relaxations and searches for lower states under strain, in the DFT code (169 atoms): 1,089 s on 8 vCPUs (AMD EPYC).", "r²SCAN saddle search and search for lower states, in the DFT code (169 atoms): 541 s on 8 vCPUs (AMD EPYC).", "r²SCAN saddle searches and searches for lower states under strain, in the DFT code (169 atoms): 1,419 s on 8 vCPUs (AMD EPYC).", "HSE06 relaxation and search for lower states of the perfect supercell, in the DFT code (168 atoms): 25 s on one H200.", "HSE06 relaxation and search for lower states, in the DFT code (169 atoms): 25 s on one H200.", "HSE06 saddle search and search for lower states, in the DFT code (169 atoms): 72 s on one H100.", "PBEsol relaxation and search for lower states of the perfect supercell, in the DFT code (168 atoms): 61 s on 8 vCPUs (AMD EPYC).", "PBEsol relaxation and search for lower states, in the DFT code (169 atoms): 67 s on 8 vCPUs (AMD EPYC).", "PBEsol saddle search and search for lower states, in the DFT code (169 atoms): 118 s on 8 vCPUs (AMD EPYC)."]}